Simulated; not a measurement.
{"formula": "Hf3ZrS8", "space_group": "R-3m", "property": "point defect", "of": {"defect": "interstitial Hf"}, "method": {"name": "r²SCAN+rVV10 supercell at one k-point, searched from several starting structures in PBEsol, corrected for its size, and set against HSE06's band edges", "program": "VASP 6.6.1, with our DFT code for the band edges and the permittivity, and pydefect 0.10.1 for the correction"}, "notes": ["Charges from +4 to −2 were calculated, in a supercell of 48 atoms whose images lie 10.3 Å apart. There, at one mean-value k-point, away from Γ, VASP relaxed 21 defect structures with PBEsol, and then, with r²SCAN+rVV10, the best at each charge that the defect held. A relaxation stops, often at its first step in the second functional, once it is predicted to gain under 4 meV more in the first or 8 meV in the second, and that gain is counted. One that runs out of steps may have up to 50 meV left. The size correction (after Kumagai and Oba) uses a static permittivity of 5 to 38 by axis.", "The remaining notes are on the crystal's structure and ground state.", "The gap in r²SCAN+rVV10 is typically 20 to 30% too narrow, by our tests."], "caution": "Some of these results are doubtful; see the notes after them.", "structure": {"cell": {"a": 7.289, "c": 18.011}, "sites": [["Hf", "9d", 0.5, 0, 0.5], ["Zr", "3b", 0, 0, 0.5], ["S", "6c", 0, 0, 0.2463], ["S", "18h", 0.1653, 0.8347, 0.0868]], "relaxed_in": "r²SCAN+rVV10", "starting_structure": "a calculated one from the Alexandria database"}, "values": {"host_band_gap_eV": 1.7, "stable_charges": [4, 3, 2, 1, 0, -1], "further_charges_may_be_stable": true, "transition_levels": [{"charges": "+4/+3", "above_valence_band_eV": 1.19, "below_conduction_band_eV": 0.52}, {"charges": "+3/+2", "above_valence_band_eV": 1.19, "below_conduction_band_eV": 0.51}, {"charges": "+2/+1", "above_valence_band_eV": 1.37, "below_conduction_band_eV": 0.33}, {"charges": "+1/0", "above_valence_band_eV": null, "below_conduction_band_eV": null}, {"charges": "0/-1", "above_valence_band_eV": null, "below_conduction_band_eV": null}], "formation_energy_with_fermi_level_at_valence_band_top_eV": {"+4": -3.99, "+3": -2.81, "+2": -1.61, "+1": -0.25, "0": null, "-1": 2.93}, "formation_energy_with_fermi_level_in_mid_gap_eV": -0.59, "growth_for_these_energies": {"favours_the_defect": "most", "chemical_potentials_from_elements_at_0_K_eV": {"Hf": -2.82}, "in_equilibrium_with": ["the phases into which the crystal would decompose, in its place", "solid HfS₂ from the Materials Project", "solid ZrS₂ from the Materials Project", "solid Zr₅S₈ (structure by analogy)"]}, "opposite_growth": {"chemical_potentials_from_elements_at_0_K_eV": {"Hf": -4.68}, "in_equilibrium_with": ["the phases into which the crystal would decompose, in its place", "solid HfS₂ from the Materials Project", "solid ZrS₂ from the Materials Project", "solid ZrS₃ from the Materials Project"], "adds_to_formation_energy_eV": 1.86}, "unpaired_electrons": {"+4": 0, "+3": 1, "+2": 2, "+1": null, "0": 2, "-1": 1}}, "ground_state": {"method": "r²SCAN+rVV10", "program": "our DFT code", "energy_above_hull_meV_per_atom": 8, "magnetic_order": "none"}, "notes_on_the_results": {"notes": ["Aligned by the mean electrostatic potential, HSE06's valence-band top lies 0.31 eV below r²SCAN+rVV10's, and its conduction-band bottom 0.18 eV above r²SCAN+rVV10's, whose gap is 1.21 eV with the supercell's settings. These values leave out spin–orbit coupling, which hardly changes the ground state's gap. Unless it is said below, a deep level stays put while those edges move, so its depth changes by that edge's shift.", "At a charge of +3 the electron has a wide orbital made of the band's own states, so that electron's energy is counted from the conduction-band bottom, and moves with it from r²SCAN to HSE06. It isn't clear whether one of its orbitals shifts with a band edge from r²SCAN to HSE06, which leaves its donor level and its acceptor level unsettled.", "At a charge of +4, it has 6 S at 2.55 Å. At a charge of +3, with one unpaired electron and 76% of the atoms' spin on two Zr and three Hf, it has 6 S at 2.55 Å. At a charge of +2, with two unpaired electrons and 54% of the atoms' spin on two Hf and two Zr, it has 6 S at 2.57 Å. At a charge of +1, with one unpaired electron and 41% of the atoms' spin on two Hf, it has 6 S at 2.58 Å. At a charge of 0, with two unpaired electrons and 38% of the atoms' spin on two Hf, it has 6 S at 2.58 Å.", "At a charge of −2 it or the atoms near it can rearrange, but the best such structure that was found misses being stable by 0.04 eV where it comes nearest: it has 6 S at 2.50 to 2.67 Å.", "These energies put the crystal 8 meV per atom above its competing phases of other formulas, which is within the functional's error, so it is taken as level with them, which narrows the chemical potentials' range or fixes them. From its element at 0 K, whatever else that would form, it costs 2.82 eV less.", "The following capture's numbers are only for information, and aren't settled, since a carrier has a wide orbital, which so small a cell confines. At a charge of +3 the defect can capture a hole from the valence-band top, which frees 1.19 eV. The atoms then move, by 1.9 amu^½ Å in mass-weighted distance, and give 0.31 eV to phonons, so the emission peaks at 0.87 eV. Of that relaxation, 0.21 eV is the correction for the cell's size, mostly for the ions' polarisation beyond it. The motion and its forces are only those within the cell. By the forces that set off that motion, the phonons' mean energy is 28 meV, and so the Huang–Rhys factor is 11. That makes the band 0.22 eV wide at half its height in the cold, and 0.31 eV at 300 K. The two states' parabolas cross 0.61 eV up, which is the classical barrier to capture without light. Any error in HSE06's gap passes into these energies.", "Where Hf has a partly filled d or f shell, its levels are less sure, since r²SCAN misplaces such a shell. The spin isn't settled, since with three unpaired electrons the charge of +1 lies only about 0.05 eV higher than with one.", "These numbers aren't settled, and are only for information. With the Fermi level at the valence-band top, the formation energy came out at 1.28 eV at a charge of 0 and 4.67 eV at −2. Counted from the valence-band top, the runs put the level (+1/0) at 1.52 eV and the level (0/−1) at 1.65 eV.", "With the Fermi level less than 1.00 eV above the valence-band top its energy is below zero, so it would form until it had pushed the Fermi level back.", "The size correction reaches 2.1 eV, so the energy at a charge of +4 is less sure. The charges +3 and +2 are stable by 0.09 eV at most, which is within this method's error, so they may not all be stable. Its structure at a charge of −1 isn't described here, and may differ by bonds that are broken or made. Each charge's spin was chosen at a k-point that splits degenerate levels, and in PBEsol unless another came close there, so a higher one may be the true one. Only its likeliest places were calculated, so a lower one may have been missed. Only the nearest neighbours are listed, so longer bonds may be left out."], "on_the_method": {"known_error": "This sort of defect wasn't checked systematically, but donors' levels deeper than 0.1 eV were 0.4 eV from measured ones on average, and anion vacancies' 0.6 eV; formation energies were 0.5 eV off for Schottky and Frenkel pairs, nearly all in halides, and a like calculation of neutral oxygen vacancies was 0.8 eV off."}}, "run_times": {"this_property": ["Our DFT code, r²SCAN single point, 2 runs (12 atoms): 9 s (50 k-points) and 12 s (5×5×5 k-mesh) on 4 vCPUs (AMD EPYC).", "Our DFT code, r²SCAN single point with band energies, 2 runs (12 atoms, 50 k-points): 11 s (bands at 11 k-points) and 16 s (bands at 33 k-points) on 4 vCPUs (AMD EPYC).", "Our DFT code, HSE06 single point with band energies (12 atoms, 4×4×4 k-mesh, bands at 1 k-point): 67 s on 16 vCPUs (AMD EPYC).", "Our DFT code, r²SCAN single point with band energies (12 atoms, 4×4×4 k-mesh, bands at 4 k-points): 7 s on 4 vCPUs (AMD EPYC).", "Our DFT code, r²SCAN DFPT Γ-point phonons, permittivity and Born charges with their ground state (12 atoms, 108 k-points, 6×6×6 k-mesh for the density and further k-points of its own for the field's response): 78 s on 16 vCPUs (AMD EPYC).", "pydefect, finite-size charge corrections, 26 runs: 2 to 4 s each on 4 vCPUs (AMD EPYC), summing to 73 s.", "Its runs, timed or not, include those on the perfect crystal, and any on an element, but not those behind its hull of competing phases."]}}